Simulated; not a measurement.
{"formula": "CaCu2Al2", "space_group": "I4/mmm", "property": "optical response and colour of a metal", "method": {"name": "r²SCAN", "program": "dft", "known_error": "In our tests on 21 metals, its reflectance near 633 nm missed the measured one by 4 percentage points in the median, but by 19 to 28 in copper, TiN and AuAl₂, and in an earlier test by 38 in VN."}, "notes": ["The spectrum is that of independent particles, without local fields or spin–orbit coupling. The free electrons' damping isn't calculated, but taken as 0.1 eV. The transitions between bands are smeared by 0.1 eV, and their lifetimes, which would smooth peaks and dips, are left out.", "A reflectance is a flat surface's at normal incidence, and the colour is that of its mirror reflection in daylight. They and ε are means over polarisations. The film is free-standing and has that mean ε, and the sunlight is AM1.5G. The sphere is far smaller than the wavelength, and a value for a range is a mean over photon energy. The dip is the lowest clear local minimum from 390 to 750 nm, and its place is only rough.", "r²SCAN puts the filled d bands of Cu too high, so any transitions from them begin too low, in a true metal by some tenths of an eV.", "The lowest plasmon is taken as the first energy at which ε₁ rises through zero with an ε₂ under 2, or under 5 if that zero is sharp. The strongest peak of energy loss can lie far higher. Over 8 eV ε₁ often grazes zero, so the plasmon can be many eV wide, and another zero could have counted. Its energy hasn't been tested against measurement."], "values": {"unscreened_plasma_energy_of_free_electrons_eV": 6.62, "least_unscreened_plasma_energy_over_polarisations_eV": 6.47, "polarisation_of_plasmon_and_onset": "none, as they are those of the mean ε", "lowest_plasmon_eV": 12.62, "interband_onset_eV": null, "reflectance_percent": {"450 nm": 56, "550 nm": 77, "633 nm": 77, "650 nm": 76}, "permittivity_at_633_nm": {"ε1": -17, "ε2": 13}, "dip_in_reflectance": {"wavelength_nm": 400, "reflectance_percent": 39}, "interband_ε2": {"0.5 eV": 45, "0.75 eV": 50, "1 eV": 24, "1.25 eV": 18, "1.5 eV": 15, "2 eV": 11, "3 eV": 6.1, "5 eV": 5.7}, "plasmonic_quality_−ε1/ε2_at_633_nm": 1.3, "colour_CIELAB": {"L*": 90, "a*": -4, "b*": 16, "C*": 16}, "sunlight_absorbed_by_an_opaque_piece_percent": 25, "daylight_through_a_10_nm_film_percent": 40, "width_of_hyperbolic_range_eV": 0.0, "absorption_of_a_small_sphere_in_water_um2_per_um3": {"400 to 700 nm": 32, "700 to 1350 nm": 3.5}, "mean_interband_ε2_from_800_to_2500_nm": 30}, "structure": {"cell": {"a": 4.316, "c": 9.797}, "sites": [["Ca", "2a", 0, 0, 0], ["Cu", "4d", 0, 0.5, 0.25], ["Al", "4e", 0, 0, 0.3641]], "relaxed_in": "r²SCAN", "starting_structure": "a calculated one from the Alexandria database"}, "ground_state": {"method": "r²SCAN", "program": "dft", "energy_above_hull_meV_per_atom": 109, "magnetic_order": "none"}, "notes_on_the_results": {"notes": ["The free electrons' plasma energy is 6.62 eV (6.5 across c and 6.9 along c). With the transitions between bands, the lowest plasmon lies at 12.62 eV, where the mean ε₁ rises through zero and ε₂, with the free electrons' part, is 0.49. By axis, the lowest plasmons are: none under 8 eV across c and 3.09 eV along c.", "Up to 8 eV, the mean ε₂ of the transitions between bands has a local peak of 7.8 at 3.6 eV. It is already over 1 at 0.3 eV, the lowest energy that is looked at, so no onset is given. A clear window, in which it stays under 1 just above the plasmon, is looked for only where the plasmon lies under 5 eV.", "At 633 nm, depending on the polarisation, it reflects 76% across c and 80% along c, a contrast of 4 points.", "Between 0.5 and 5 eV, a small sphere of it in water absorbs with its most prominent peak at 2.90 eV, where its cross-section for each volume is 72 μm² per μm³ and ε is −3.3 + 2.1i. By 5 eV that cross-section has risen further, to 92. The sphere's plasmon needs ε₁ near −3.5 and a small ε₂.", "From 3.42 eV to 3.60 eV, ε₁ is negative for one polarisation and positive for another, and that is the widest of several such stretches. But to count as hyperbolic it has to be larger in size than ε₂ in both, and no such range is 0.05 eV wide. Within that stretch it comes nearest at 3.52 eV, where ε is −2.1 + 7.9i across c and 0.54 + 6.2i along c.", "The remaining notes are on the crystal's structure and ground state.", "Another structure of this formula, one from Alexandria in space group I4/mmm too but with its atoms arranged differently, lies 64 meV per atom below the crystal."]}, "run_times": {"this_property": ["r²SCAN single point with independent-particle optics (5 atoms, 600 k-points, 62 bands, k·p interpolation between the k-points): 54 s on 4 vCPUs (Intel Xeon)."]}}